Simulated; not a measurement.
{"formula": "BaNi2AsP", "space_group": "I4mm", "property": "plasma frequency and Fermi velocity", "method": {"name": "r²SCAN", "program": "The DFT code and BoltzTraP2 26.3.1", "known_error": "In our tests on 28 metals, its plasma frequencies missed the measured ones by 13% in the median and were mostly too high, most of all in the magnets Fe and FeSn, at 1.7 and 2.6 times the measured."}, "notes": ["BoltzTraP2 interpolated the bands from 210 irreducible k-points. The sums over the Fermi surface are at 300 K, without spin–orbit coupling. The plasma frequency is Drude's, unscreened. All electrons are taken to have one mean free path λ, which isn't calculated. Correlations that make electrons heavier are left out."], "structure": {"cell": {"a": 3.983, "c": 12.095}, "sites": [["Ba", "2a", 0, 0, 0], ["Ni", "4b", 0, 0.5, 0.2409], ["As", "2a", 0, 0, 0.3423], ["P", "2a", 0, 0, 0.6578]], "relaxed_in": "r²SCAN", "starting_structure": "a calculated one from the Open Quantum Materials Database"}, "values": {"plasma_frequency_eV": 4.74, "rms_fermi_velocity_1e5_m_per_s": 4.92, "resistivity_times_mean_free_path_1e-16_ohm_m2": 11.1, "lowest_plasma_frequency_eV": 2.92, "highest_plasma_frequency_eV": 5.42, "resistivity_times_mean_free_path_along_best_axis_1e-16_ohm_m2": 8.53, "resistivity_times_mean_free_path_along_worst_axis_1e-16_ohm_m2": 28.1}, "ground_state": {"method": "r²SCAN", "program": "dft", "energy_above_hull_meV_per_atom": 66, "magnetic_order": "none"}, "notes_on_the_results": {"notes": ["The plasma frequency is 5.42 eV in the ab plane and 2.92 along c, with a root mean square of 4.74. On their own k-mesh, these sums have 0.68 states per eV and atom at the Fermi level.", "The resistivity times λ is 8.53 × 10⁻¹⁶ Ω m² in the ab plane and 28.1 along c, with a harmonic mean of 11.1."]}, "run_times": {"this_property": ["r²SCAN single point with band energies, 3 runs (5 atoms, 512 k-points): from 16 s (bands at 87 k-points) to 31 s (bands at 320 k-points) on 4 vCPUs (AMD EPYC), summing to 71 s.", "BoltzTraP2, band interpolation and Boltzmann transport, 2 runs (5 atoms, 4 bands): 6 s (87 irreducible k-points) and 6 s (210 irreducible k-points) on 4 vCPUs (AMD EPYC).", "Together these used 5.5 vCPU-minutes."]}}